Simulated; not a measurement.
{"formula": "Sn5O6", "space_group": "P2_1/c", "property": "Mössbauer parameters", "of": {"nucleus": "119Sn"}, "method": {"name": "r²SCAN+rVV10", "program": "dft", "known_error": "In our tests its isomer shifts missed 27 measured ones by 0.12 mm/s on average, and its splittings were typically a quarter off, and too large for tin(II)."}, "notes": ["The parameters are for atoms at rest. Velocities are for the γ ray of 23.87 keV. The splitting has the sign of eQVzz, for the excited level's tabulated quadrupole moment Q of −132 mb (Stone, IAEA, INDC(NDS)-0833, 2021). A site's number counts its element's sites in the structure's order.", "The isomer shift is against CaSnO₃ or SnO₂, from the density at the nucleus by a straight line that is fitted to the measured shifts of 27 sites. How well it ranks similar crystals hasn't been tested.", "Spin–orbit coupling is left out, which can move the gradients at and beside Sn. In our tests it moved some heavy elements' by next to nothing, and Bi's in Bi₂Se₃ by over half.", "The remaining notes are on the crystal's structure and ground state.", "The gap in r²SCAN+rVV10 is typically 20 to 30% too narrow, by our tests."], "values": {"sites": {"Sn1": {"isomer_shift_mm_per_s": 0.14, "quadrupole_splitting_mm_per_s": -0.56, "Vzz_1e21_V_per_m2": 6.37, "asymmetry": 0.6, "Vzz_axis": "at 56° to its shortest bond (to O)"}, "Sn2": {"isomer_shift_mm_per_s": 2.57, "quadrupole_splitting_mm_per_s": 2.27, "Vzz_1e21_V_per_m2": -26.8, "asymmetry": 0.37, "Vzz_axis": "at 55° to its shortest bond (to O)"}, "Sn3": {"isomer_shift_mm_per_s": 2.56, "quadrupole_splitting_mm_per_s": 2.38, "Vzz_1e21_V_per_m2": -28.0, "asymmetry": 0.41, "Vzz_axis": "at 53° to its shortest bond (to O)"}}, "mean_isomer_shift_mm_per_s": 2.08}, "structure": {"cell": {"a": 13.536, "b": 4.845, "c": 5.771, "beta": 91.93}, "sites": [["Sn", "2a", 0, 0, 0], ["Sn", "4e", 0.1954, 0.0015, 0.345], ["Sn", "4e", 0.4009, -0.0014, 0.8217], ["O", "4e", 0.0578, 0.1981, 0.2908], ["O", "4e", 0.1386, 0.6808, 0.5363], ["O", "4e", 0.4573, 0.1853, 0.1266]], "relaxed_in": "r²SCAN+rVV10", "starting_structure": "a calculated one from the Materials Project"}, "ground_state": {"method": "r²SCAN+rVV10", "program": "dft", "energy_above_hull_meV_per_atom": 38, "magnetic_order": "none"}, "notes_on_the_results": {"notes": ["By Löwdin's projections, Sn1's valence shell holds 0.84 s and 1.46 p electrons, of which the p orbital along the axis of Vzz holds 0.47 electrons, and the two across it 0.50 each on average; Sn2's valence shell holds 1.56 s and 1.57 p electrons, of which the p orbital along the axis of Vzz holds 0.73 electrons, and the two across it 0.42 each on average; Sn3's valence shell holds 1.56 s and 1.59 p electrons, of which the p orbital along the axis of Vzz holds 0.74 electrons, and the two across it 0.43 each on average. These counts move charge from anions to cations, so they compare only between sites with like neighbours, and to about 0.03 electron. In our tests such counts followed large changes of a gradient, but not always those of about 10%. In a few test crystals an s electron was worth about +3.6 mm/s of shift, and a p electron −0.4."]}, "run_times": {"this_property": ["r²SCAN+rVV10 single point with electric field gradients (22 atoms, 100 k-points): 11 s on 16 vCPUs (AMD EPYC).", "r²SCAN+rVV10 single point (22 atoms, 100 k-points): 15 s on 16 vCPUs (AMD EPYC).", "Together these used 6.9 vCPU-minutes."]}}